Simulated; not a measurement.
{"formula": "V2NiRh5", "space_group": "I4/mmm", "property": "relaxed structure and formation energy", "method": {"name": "r²SCAN", "program": "dft", "known_error": "On magnetic metals in our tests, it missed measured formation enthalpies by 0.08 eV per atom and volumes by 2% on average. Its competing phases and elements may have used any of our builds. Put on one zero, their energies agreed within 0.13 meV per atom in nine of ten, but about one magnetic run in fifty ended in another state."}, "notes": ["A learned potential took the relaxation's first steps, and DFT finished it. No distortion of lower symmetry was looked for, except any that an order of spins or orbitals brings, so the crystal may be unstable against one.", "The hull is built from a list of measured and predicted phases of these elements, in the same method. Most of those were relaxed by a learned potential and then loosely by DFT, which in a few left the potential's cell as it was.", "In our tests the cohesive energies of 22 transition metals missed by 0.4 eV per atom on average, and a compound carries its elements' errors in proportion.", "The states at the Fermi level are averaged over about 0.1 eV.", "A label such as Rh1 counts that element's sites, in the structure's order.", "The formation energy is relative to bcc V, ferromagnetic fcc Ni and fcc Rh.", "Our list of phases has no other structure of this formula, so none was compared.", "r²SCAN can give a metal moments that are too large, or that the real one lacks, and can choose the wrong order."], "structure": {"cell": {"a": 5.338, "c": 7.356}, "sites": [["V", "4c", 0, 0.5, 0], ["Ni", "2a", 0, 0, 0], ["Rh", "2b", 0, 0, 0.5], ["Rh", "8f", 0.25, 0.25, 0.25]], "relaxed_in": "r²SCAN", "before_relaxation": {"source": "a calculated one from the Alexandria database", "space_group": "I4/mmm", "cell": {"a": 5.393, "c": 7.442}, "sites": [["V", "4c", 0, 0.5, 0], ["Ni", "2a", 0, 0, 0], ["Rh", "2b", 0, 0, 0.5], ["Rh", "8f", 0.25, 0.25, 0.25]]}}, "values": {"formation_energy_eV_per_atom": -0.364, "energy_above_hull_meV_per_atom": 26, "cohesive_energy_eV_per_atom": 5.51, "band_gap_eV": 0.0, "states_at_fermi_level_per_eV_per_atom": 0.59, "unenhanced_sommerfeld_coefficient_mJ_per_K2_per_mol_of_atoms": 1.39, "density_g_per_cm3": 10.7, "volume_Å3_per_atom": 13.1, "magnetic_order": "ferromagnetic", "kind_of_order_is_decided_in_this_method": true, "net_moment_μB_per_formula_unit": 0.72, "dimensions_of_bonding": 3, "is_polar": false, "nearest_neighbours_Å": {"Ni–Rh": 2.63, "Rh–Rh": 2.63, "V–Rh": 2.63}, "neighbours": {"V": "10 Rh (8 at 2.63 and 2 at 2.67 Å) and 2 Ni at 2.67 Å [cuboctahedron]", "Ni": "8 Rh at 2.63 Å and 4 V at 2.67 Å [cuboctahedron]", "Rh1": "8 Rh at 2.63 Å and 4 V at 2.67 Å [cuboctahedron]", "Rh2": "2 Ni at 2.63 Å, 4 V at 2.63 Å and 6 Rh (2 at 2.63 and 4 at 2.67 Å) [cuboctahedron]"}, "shortest_distances_of_other_pairs_Å": {"V–V": 3.68}, "lowest_mixture_of_other_formulas": [{"formula": "VRh3", "space_group": "P6_3/mmc", "share_of_atoms": 0.833, "formation_energy_eV_per_atom": -0.424, "structure_is_from": "the Materials Project"}, {"formula": "VNi3", "space_group": "I4/mmm", "share_of_atoms": 0.167, "formation_energy_eV_per_atom": -0.223, "structure_is_from": "the Materials Project"}], "energy_above_that_mixture_meV_per_atom": 26}, "notes_on_the_results": {"notes": ["The VRh₃ in the mixture lies 9 meV per atom below a measured form, which is in space group Pm-3m (COD 1523066)."]}, "run_times": {"relaxation_and_ground_state": ["The learned potential PET-OMat, first guess at the structure, which DFT may not use (8 atoms): 12 s on 4 vCPUs (AMD EPYC).", "r²SCAN single point, 8 runs: from 8 s (8 atoms, 432 k-points, light settings) to 37 s (16 atoms, 216 k-points, spin-polarised, light settings) on 4 vCPUs (AMD EPYC), summing to 2.8 min.", "r²SCAN single point, 2 runs (16 atoms, spin-polarised): 10 s (216 k-points, light settings) and 28 s (500 k-points) on 16 vCPUs (AMD EPYC).", "r²SCAN relaxation, 2 runs (spin-polarised): 11 s (8 atoms, 7×7×7 k-mesh, 5 steps) and 39 s (16 atoms, 500 k-points, 4 steps) on 16 vCPUs (AMD EPYC).", "r²SCAN single point, 2 runs (16 atoms, 216 k-points, spin-polarised, light settings): 72 to 74 s each on 16 vCPUs (AMD EPYC).", "r²SCAN single point with band energies (8 atoms, 10×10×10 k-mesh, bands at 194 k-points, spin-polarised): 18 s on 16 vCPUs (AMD EPYC).", "Together these used 79 vCPU-minutes."]}}